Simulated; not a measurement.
{"material": "amorphous SiO₂/largely crystalline HfO₂ with an oxide layer of 75% Ta and 25% Ca", "family": "dipole layers between amorphous silica and largely crystalline hafnia", "design": {"dopant": "Ca", "codopant": "Ta", "share": 75}, "added_cations_1e14_per_cm2": {"Ca": 1.81, "Ta": 5.44}, "method": "Learned potentials made this structure. NEP89 quenched the two films, and PET-MAD relaxed them, and then, with every mass set to 25 u, melted the middle of the stack at 5000 K, held it at 3200 K for 4.5 ps, cooled it to 1400 K in 9 ps and then to 100 K, and relaxed it. r²SCAN at 500 eV (PAW, Γ point, dipole correction) then relaxed it for up to 12 steps, towards 0.12 eV/Å. Atoms tagged 0 stayed where the potentials put them, and those tagged 2 moved as one body. The undoped stacks' and crystalline oxides' values were calculated beforehand in the DFT code, with the same PAW files. A threshold shift is the vacuum step of a blank, which is the same stack with a layer of HfO₂, less this stack's.", "check_against_measurements": "This method missed its check: for six elements, differences between mean shifts were 0.32 V off, where 0.25 was allowed and predicting no change gives 0.44. That supports a large change's direction, and not its size. The other quantities are unchecked. No measured shift was compared for Ca.", "limits": "There is no silicon channel, gate metal or fixed charge, and the layer was put at the interface by hand. The potentials have no explicit long-range electrostatics. PET-MAD's energies favour large dipoles more than r²SCAN's do, so it probably exaggerates differences between layers. The slab's free faces can set its gap. The melt's height is fixed by an assumed volume for each oxide, which the added thickness mostly repeats.", "note": "This is one small glass. Its step scatters from glass to glass by 0.6 to 1.2 V, depending on the layer, so only the mean of many is a prediction. A state's shares are as the DFT code divides it among the atoms, and another division would give other shares.", "zero_of_the_shifts": "The blank only adds HfO₂ to HfO₂, which should shift nothing, yet its vacuum step lies 0.26 ± 0.05 V from that of the stack with no layer, for an unknown cause. So the zero of these shifts is unsure by about that much, and those from the blank were mostly more negative than the measured ones.", "threshold_shift_of_all_cells_V": {"mean": -0.268, "standard_error": 0.07, "cells": 128, "mean_from_the_stack_with_no_layer": -0.003}, "r2SCAN": {"vacuum_step_hafnia_less_silica_eV": -1.344, "slab_gap_eV": 3.509, "highest_filled_state_shares": {"O": 0.94, "Si": 0.03, "Hf": 0.0, "Ta": 0.0, "Ca": 0.02}, "lowest_empty_state_shares": {"O": 0.34, "Si": 0.01, "Hf": 0.03, "Ta": 0.62, "Ca": 0.01}, "threshold_shift_V": -0.497, "largest_force_left_eV_per_angstrom": 0.096, "dopants": {"Ca": {"effective_coordination_number": 4.5, "oxygen_bond_angstrom": 2.347, "share_of_its_oxygens_on_Si": 0.22, "share_of_its_oxygens_on_Hf": 0.44}, "Ta": {"effective_coordination_number": 4.64, "oxygen_bond_angstrom": 1.92, "share_of_its_oxygens_on_Si": 0.27, "share_of_its_oxygens_on_Hf": 0.36}}, "Si_O_Si_bridges": 44, "oxygens_on_one_Si": 8, "O_O_bonds": 0}, "structure_from_the_learned_potentials": {"cell_angstrom": [10.5, 10.5, 30.0], "elements": "O Si O Si O O Si Si O Si O Si O O O O Si O O O O Si Si O O O Si O O O O O Si O O O O Si O O O O Si O O Si Si Si O O O Si O O Si O O O O O O Si Si O O O O O Si Si Si Si O Hf O O Hf O O O Hf Hf O O O Hf O Hf O Hf O O Hf O O O O Hf O O O O O Hf Hf O O Hf Hf O O Hf Hf O Hf O O Hf O O O O O O O O Hf O Hf O Hf O O O O O O Hf O O O Hf Hf Hf O O O O Ta Ta O O O O O Ta Ca O Ta O O Ca Ta O O Ta O O O", "tags": "0011100001111100010101111001100101010111011010111111001101100000000000111122222221121211112122221211111121212222222221211112222111221212111121111111111111111111111111111", "positions_angstrom": [[10.264, 2.8, 5.647], [2.263, 7.018, 7.191], [3.893, 4.87, 13.058], [6.927, 10.476, 12.278], [3.765, 6.496, 11.078], [3.798, 2.827, 8.436], [10.419, 5.594, 7.686], [8.931, 3.667, 6.155], [3.517, 6.931, 6.188], [4.545, 6.283, 12.507], [4.433, 0.932, 10.305], [4.599, 2.499, 9.844], [7.649, 4.105, 11.571], [4.224, 8.855, 10.136], [2.628, 7.058, 8.772], [5.298, 7.05, 8.012], [6.586, 6.3, 8.604], [9.729, 8.38, 15.409], [7.691, 7.498, 8.669], [8.643, 6.549, 10.923], [1.378, 5.684, 7.008], [1.909, 0.708, 12.749], [3.343, 2.687, 16.882], [8.92, 2.433, 10.037], [1.103, 0.197, 11.36], [4.754, 1.205, 6.495], [3.985, 2.627, 6.832], [6.637, 9.807, 10.816], [2.95, 10.032, 13.198], [5.816, 10.239, 8.465], [1.142, 0.468, 6.277], [9.764, 3.113, 15.56], [9.658, 3.0, 8.717], [4.267, 7.71, 13.264], [2.437, 2.69, 6.283], [5.498, 10.248, 13.001], [10.167, 6.987, 8.463], [7.268, 5.653, 11.346], [6.23, 2.701, 9.803], [8.087, 9.833, 13.21], [7.506, 3.908, 5.369], [1.726, 8.26, 10.794], [5.268, 10.07, 9.975], [3.308, 9.922, 7.587], [2.638, 2.17, 12.693], [5.055, 7.336, 6.425], [0.784, 9.51, 10.255], [9.061, 7.503, 9.586], [6.331, 5.686, 10.032], [7.3, 1.538, 11.973], [9.752, 8.844, 10.234], [2.928, 3.75, 12.167], [1.452, 8.335, 6.683], [1.031, 9.946, 8.683], [3.133, 7.663, 10.177], [3.946, 3.475, 10.916], [5.306, 8.948, 6.201], [1.549, 4.448, 11.893], [6.199, 6.192, 12.445], [5.923, 6.235, 5.559], [10.247, 4.506, 8.869], [1.723, 9.815, 7.262], [6.281, 4.722, 6.13], [6.855, 5.044, 7.62], [4.933, 3.802, 6.202], [8.547, 2.899, 7.538], [9.44, 5.187, 6.465], [0.447, 2.175, 8.132], [0.943, 2.064, 6.562], [4.836, 10.209, 7.159], [4.339, 9.306, 13.655], [7.503, 2.674, 10.828], [7.31, 3.859, 17.158], [0.468, 9.455, 18.672], [0.606, 6.424, 24.567], [0.601, 8.865, 24.629], [9.356, 2.477, 24.206], [2.352, 6.473, 22.609], [4.102, 6.422, 24.566], [2.353, 1.225, 22.625], [2.352, 7.719, 24.198], [4.141, 3.993, 19.379], [8.831, 0.683, 15.608], [9.352, 9.198, 22.816], [7.551, 0.044, 20.966], [5.855, 2.477, 24.206], [4.186, 0.057, 20.97], [5.871, 1.456, 20.565], [5.878, 0.144, 18.952], [2.329, 6.561, 20.567], [5.85, 6.477, 22.608], [9.168, 0.224, 18.931], [0.605, 5.06, 23.091], [2.353, 3.943, 22.809], [7.604, 8.866, 24.631], [0.604, 3.622, 24.625], [0.849, 2.602, 20.244], [9.353, 7.721, 24.199], [2.387, 10.174, 19.133], [4.003, 7.752, 20.362], [7.443, 5.3, 20.957], [6.06, 8.025, 18.71], [4.042, 2.572, 20.812], [9.43, 6.905, 20.474], [4.103, 10.312, 23.107], [0.555, 0.142, 20.905], [9.356, 6.473, 22.612], [0.37, 4.324, 19.079], [7.604, 10.313, 23.109], [5.855, 3.948, 22.812], [7.605, 1.18, 24.584], [2.354, 2.475, 24.207], [0.603, 10.312, 23.108], [9.357, 3.943, 22.807], [7.607, 5.06, 23.088], [0.607, 1.178, 24.583], [4.101, 8.864, 24.627], [9.463, 1.515, 20.439], [4.105, 1.178, 24.582], [6.901, 8.038, 14.98], [4.222, 5.328, 20.994], [9.111, 5.113, 13.544], [9.174, 5.482, 19.112], [5.854, 9.202, 22.819], [7.607, 3.622, 24.622], [5.854, 1.229, 22.625], [5.853, 7.72, 24.198], [2.364, 5.029, 19.295], [7.62, 9.334, 19.276], [5.788, 5.266, 18.894], [4.103, 5.059, 23.09], [2.352, 9.198, 22.816], [5.891, 2.782, 18.989], [9.354, 1.224, 22.626], [1.07, 8.038, 17.416], [7.602, 6.425, 24.562], [3.101, 2.275, 18.46], [2.383, 1.281, 20.438], [0.494, 5.386, 20.948], [0.833, 7.852, 20.236], [4.103, 3.62, 24.623], [7.594, 4.033, 19.328], [4.242, 9.349, 19.183], [5.893, 6.659, 20.417], [2.023, 2.357, 16.02], [1.129, 6.448, 14.764], [5.492, 6.321, 16.369], [4.681, 9.34, 15.226], [5.668, 4.447, 16.445], [8.529, 4.504, 15.11], [0.787, 0.792, 13.972], [3.791, 4.296, 17.171], [0.565, 0.324, 17.087], [7.585, 7.857, 20.737], [4.873, 2.408, 16.257], [8.257, 9.356, 15.092], [6.83, 1.379, 17.087], [7.163, 9.543, 16.907], [5.642, 8.235, 16.511], [3.997, 8.634, 17.394], [9.307, 2.957, 18.884], [0.426, 6.068, 12.644], [0.269, 6.728, 16.307], [0.68, 5.153, 17.299], [6.576, 4.287, 14.802], [0.242, 1.436, 15.665], [7.66, 2.572, 20.767], [9.26, 8.22, 18.867], [8.914, 5.967, 16.149]]}, "structure_after_r2SCAN": {"cell_angstrom": [10.5, 10.5, 30.0], "elements": "O Si O Si O O Si Si O Si O Si O O O O Si O O O O Si Si O O O Si O O O O O Si O O O O Si O O O O Si O O Si Si Si O O O Si O O Si O O O O O O Si Si O O O O O Si Si Si Si O Hf O O Hf O O O Hf Hf O O O Hf O Hf O Hf O O Hf O O O O Hf O O O O O Hf Hf O O Hf Hf O O Hf Hf O Hf O O Hf O O O O O O O O Hf O Hf O Hf O O O O O O Hf O O O Hf Hf Hf O O O O Ta Ta O O O O O Ta Ca O Ta O O Ca Ta O O Ta O O O", "tags": "0011100001111100010101111001100101010111011010111111001101100000000000111122222221121211112122221211111121212222222221211112222111221212111121111111111111111111111111111", "positions_angstrom": [[10.264, 2.8, 5.647], [2.263, 7.018, 7.191], [3.838, 4.946, 13.052], [6.851, 10.492, 12.219], [3.76, 6.538, 11.055], [3.798, 2.827, 8.436], [10.419, 5.594, 7.686], [8.931, 3.667, 6.155], [3.517, 6.931, 6.188], [4.51, 6.356, 12.495], [4.42, 0.964, 10.306], [4.585, 2.53, 9.848], [7.595, 4.098, 11.567], [4.156, 8.903, 10.111], [2.628, 7.058, 8.772], [5.298, 7.05, 8.012], [6.586, 6.3, 8.604], [9.52, 8.528, 15.416], [7.691, 7.498, 8.669], [8.663, 6.556, 10.908], [1.378, 5.684, 7.008], [1.796, 0.8, 12.674], [3.0, 2.89, 16.686], [8.908, 2.449, 10.035], [1.028, 0.255, 11.289], [4.754, 1.205, 6.495], [3.985, 2.627, 6.832], [6.581, 9.774, 10.792], [2.836, 10.125, 13.12], [5.816, 10.239, 8.465], [1.142, 0.468, 6.277], [9.455, 3.268, 15.269], [9.658, 3.0, 8.717], [4.208, 7.807, 13.224], [2.437, 2.69, 6.283], [5.411, 10.337, 12.941], [10.167, 6.987, 8.463], [7.279, 5.675, 11.392], [6.212, 2.727, 9.765], [7.992, 9.811, 13.134], [7.506, 3.908, 5.369], [1.684, 8.277, 10.787], [5.223, 10.09, 9.956], [3.308, 9.922, 7.587], [2.522, 2.26, 12.634], [5.055, 7.336, 6.425], [0.747, 9.526, 10.238], [9.054, 7.51, 9.571], [6.368, 5.705, 10.045], [7.253, 1.54, 11.921], [9.722, 8.863, 10.21], [2.878, 3.838, 12.128], [1.452, 8.335, 6.683], [1.031, 9.946, 8.683], [3.096, 7.693, 10.17], [3.933, 3.517, 10.917], [5.306, 8.948, 6.201], [1.519, 4.567, 11.828], [6.16, 6.262, 12.429], [5.923, 6.235, 5.559], [10.247, 4.506, 8.869], [1.723, 9.815, 7.262], [6.281, 4.722, 6.13], [6.855, 5.044, 7.62], [4.933, 3.802, 6.202], [8.547, 2.899, 7.538], [9.44, 5.187, 6.465], [0.447, 2.175, 8.132], [0.943, 2.064, 6.562], [4.836, 10.209, 7.159], [4.226, 9.416, 13.582], [7.474, 2.689, 10.794], [7.013, 4.05, 16.954], [0.127, 9.634, 18.504], [0.253, 6.658, 24.348], [0.248, 9.1, 24.41], [9.003, 2.712, 23.987], [1.999, 6.708, 22.389], [3.748, 6.657, 24.346], [2.0, 1.46, 22.405], [1.999, 7.954, 23.978], [3.795, 4.219, 19.168], [8.544, 0.823, 15.432], [8.999, 9.432, 22.596], [7.207, 0.279, 20.741], [5.502, 2.712, 23.987], [3.838, 0.277, 20.748], [5.511, 1.667, 20.335], [5.513, 0.326, 18.728], [1.976, 6.792, 20.353], [5.496, 6.712, 22.388], [8.824, 0.427, 18.715], [0.252, 5.295, 22.871], [2.0, 4.178, 22.59], [7.251, 9.1, 24.411], [0.25, 3.857, 24.406], [0.502, 2.805, 20.055], [9.0, 7.956, 23.98], [2.039, 10.378, 18.926], [3.658, 7.97, 20.141], [7.129, 5.536, 20.737], [5.758, 8.182, 18.49], [3.697, 2.797, 20.594], [9.063, 7.096, 20.273], [3.75, 10.547, 22.887], [0.203, 0.35, 20.679], [9.003, 6.708, 22.392], [0.035, 4.506, 18.895], [7.251, 10.548, 22.89], [5.502, 4.183, 22.592], [7.251, 1.415, 24.364], [2.001, 2.71, 23.988], [0.25, 10.547, 22.888], [9.004, 4.178, 22.588], [7.254, 5.294, 22.869], [0.254, 1.413, 24.364], [3.748, 9.098, 24.408], [9.103, 1.717, 20.225], [3.751, 1.412, 24.363], [6.686, 8.131, 14.922], [3.877, 5.553, 20.781], [8.784, 5.409, 13.362], [8.853, 5.681, 18.889], [5.501, 9.436, 22.6], [7.254, 3.857, 24.402], [5.501, 1.464, 22.405], [5.499, 7.954, 23.978], [2.021, 5.242, 19.106], [7.29, 9.541, 19.071], [5.453, 5.46, 18.707], [3.75, 5.294, 22.871], [1.999, 9.433, 22.596], [5.546, 2.979, 18.746], [9.001, 1.459, 22.406], [0.804, 8.125, 17.372], [7.248, 6.66, 24.342], [2.748, 2.473, 18.259], [2.042, 1.498, 20.224], [0.148, 5.604, 20.738], [0.462, 8.077, 20.103], [3.75, 3.855, 24.404], [7.26, 4.24, 19.117], [3.864, 9.554, 18.95], [5.548, 6.864, 20.216], [1.688, 2.559, 15.816], [0.914, 6.631, 14.63], [5.173, 6.446, 16.176], [4.514, 9.552, 15.156], [5.353, 4.577, 16.226], [8.24, 4.694, 14.918], [0.609, 0.89, 13.832], [3.459, 4.485, 16.974], [0.271, 0.483, 16.891], [7.224, 8.082, 20.54], [4.528, 2.593, 16.046], [8.034, 9.451, 15.036], [6.503, 1.532, 16.871], [6.905, 9.709, 16.792], [5.378, 8.343, 16.414], [3.67, 8.708, 17.218], [8.964, 3.148, 18.68], [0.273, 6.144, 12.521], [0.046, 6.854, 16.176], [0.41, 5.224, 17.09], [6.304, 4.413, 14.605], [-0.046, 1.582, 15.46], [7.297, 2.797, 20.552], [8.921, 8.415, 18.68], [8.685, 6.108, 16.001]]}, "run_times": ["melt and quench of 2 cells with the learned potential PET-MAD, 64 runs (169 atoms): 2,121 to 4,996 s each on 4 vCPUs (AMD EPYC, Intel Xeon).", "r²SCAN relaxation, 128 runs (169 atoms): 104 to 1,045 s each on 16 vCPUs (AMD EPYC, Intel Xeon).", "HSE06 single point, 4 runs (169 atoms): 406 to 755 s each on 16 vCPUs (AMD EPYC)."]}